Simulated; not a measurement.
{"formula": "BiMnSn2Te5", "space_group": "P2_1", "property": "Bader charges", "method": {"name": "r²SCAN+rVV10, with Bader's analysis of the density", "program": "our DFT code", "known_error": "In our tests on over 100 crystals, our DFT code's and VASP's mean charges of an element differed by 0.01 e in the median, and by about 0.3 e at most, in perchlorates, where our DFT code's match a calculation with all the electrons."}, "notes": ["Sites are numbered by element in the order of the structure's list, and are given only where an element's atoms differ by 0.05 e or more.", "A Bader charge is not an oxidation state: in a salt it's usually smaller, and in an alloy it also counts how the atoms share the space.", "Our own script averages the atoms' charges, and gives any maximum of the density on a bond between two like atoms of a non-metal or metalloid to those atoms.", "The values leave out spin–orbit coupling.", "The remaining notes are on the crystal's structure and ground state.", "Without spin–orbit coupling, the gap in r²SCAN+rVV10 of a compound of Pb, Bi or Po can be far wider than the real one, as it is in PbTe and Bi₂Te₃.", "r²SCAN+rVV10 can choose the wrong magnetic order, or give one to a crystal that really has none."], "structure": {"cell": {"a": 4.328, "b": 13.731, "c": 9.829, "beta": 102.27}, "sites": [["Bi", "2a", 0.2009, 0, 0.4326], ["Mn", "2a", 0.4754, 0.4456, 0.9348], ["Sn", "2a", 0.0246, 0.32, 0.2609], ["Sn", "2a", 0.1054, 0.6807, 0.2232], ["Te", "2a", 0.062, 0.0544, 0.1393], ["Te", "2a", 0.2704, 0.6561, 0.5305], ["Te", "2a", 0.3425, 0.3459, 0.6913], ["Te", "2a", 0.3708, 0.0159, 0.7975], ["Te", "2a", 0.4453, 0.2728, 0.0574]], "relaxed_in": "r²SCAN+rVV10", "starting_structure": "a calculated one from the Alexandria database"}, "values": {"mean_charges_e": {"Bi": 0.73, "Mn": 0.9, "Sn": 0.68, "Te": -0.6}, "charges_of_unlike_sites_e": {"Te1": -0.59, "Te2": -0.54, "Te3": -0.61, "Te4": -0.68, "Te5": -0.57}, "mean_basin_volumes_Å3": {"Bi": 28.5, "Mn": 14.5, "Sn": 28.1, "Te": 37.2}}, "ground_state": {"method": "r²SCAN+rVV10", "program": "our DFT code", "energy_above_hull_meV_per_atom": 88, "magnetic_order": "antiferromagnetic"}, "notes_on_the_results": {"notes": ["The remaining notes are on the crystal's structure and ground state.", "The crystal's relaxation began in space group Cmc2_1 with 18 atoms in the primitive cell, and didn't keep that symmetry."]}, "run_times": {"this_property": ["Our DFT code, r²SCAN+rVV10 single point with Bader charges (36 atoms, 96 k-points, spin-polarised): 19 min on 16 vCPUs (AMD EPYC)."]}}